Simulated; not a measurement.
{"formula": "C2H6OSe", "space_group": "P-1", "property": "electric field gradients and quadrupole couplings", "method": {"name": "r²SCAN+rVV10", "program": "dft", "known_error": "In our tests on 74 crystals, 83 quadrupole couplings of various elements lay typically 10% from the measured ones, and within 25% four times in five, though small ones can be far off."}, "notes": ["The gradients are for atoms at rest. Vzz is the tensor's principal value of largest size. A coupling is the size of eQVzz/h, for the isotope's tabulated quadrupole moment Q (Stone, IAEA, INDC(NDS)-0833, 2021). A site's number counts its element's sites in the structure's order.", "Our tests had no ²H. Where water or a CH₃, NH₃ or NH₄ group turns, a measured coupling is an average, and can be far smaller.", "The remaining notes are on the crystal's structure and ground state.", "In a crystal of molecules, the gap in r²SCAN+rVV10 was typically 35 to 45% narrower than by G₀W₀ in our tests."], "values": {"sites": {"C1": {"Vzz_1e21_V_per_m2": 2.28, "asymmetry": 0.09}, "C2": {"Vzz_1e21_V_per_m2": 2.38, "asymmetry": 0.14}, "H1": {"Vzz_1e21_V_per_m2": 2.74, "asymmetry": 0.01, "isotope": "2H", "quadrupole_coupling_size_MHz": 0.19, "highest_NQR_line_MHz": 0.143}, "H2": {"Vzz_1e21_V_per_m2": 2.74, "asymmetry": 0.01, "isotope": "2H", "quadrupole_coupling_size_MHz": 0.19, "highest_NQR_line_MHz": 0.143}, "H3": {"Vzz_1e21_V_per_m2": 2.61, "asymmetry": 0.02, "isotope": "2H", "quadrupole_coupling_size_MHz": 0.181, "highest_NQR_line_MHz": 0.137}, "H4": {"Vzz_1e21_V_per_m2": 2.84, "asymmetry": 0.01, "isotope": "2H", "quadrupole_coupling_size_MHz": 0.196, "highest_NQR_line_MHz": 0.147}, "H5": {"Vzz_1e21_V_per_m2": 2.85, "asymmetry": 0.02, "isotope": "2H", "quadrupole_coupling_size_MHz": 0.197, "highest_NQR_line_MHz": 0.149}, "H6": {"Vzz_1e21_V_per_m2": 2.72, "asymmetry": 0.01, "isotope": "2H", "quadrupole_coupling_size_MHz": 0.188, "highest_NQR_line_MHz": 0.142}, "O": {"Vzz_1e21_V_per_m2": 19.0, "asymmetry": 0.15, "Vzz_axis": "towards a neighbouring Se", "isotope": "17O", "quadrupole_coupling_size_MHz": 11.8, "highest_NQR_line_MHz": 3.52}, "Se": {"Vzz_1e21_V_per_m2": -34.6, "asymmetry": 0.37}}}, "structure": {"cell": {"a": 4.934, "b": 5.914, "c": 6.817, "alpha": 107.62, "beta": 89.86, "gamma": 95.22}, "sites": [["C", "2i", 0.189, 0.2569, 0.0083], ["C", "2i", 0.2034, 0.3532, 0.6196], ["H", "2i", -0.032, 0.2562, 0.0056], ["H", "2i", -0.0147, 0.3667, 0.6348], ["H", "2i", 0.2556, 0.1501, 0.1015], ["H", "2i", 0.2605, 0.2989, 0.4591], ["H", "2i", 0.3231, 0.5151, 0.7097], ["H", "2i", 0.2875, 0.4384, 0.0573], ["O", "2i", 0.3714, 0.8727, 0.2581], ["Se", "2i", 0.2864, 0.0971, 0.7267]], "relaxed_in": "r²SCAN+rVV10", "starting_structure": "a measured one from the Crystallography Open Database"}, "ground_state": {"method": "r²SCAN+rVV10", "program": "dft", "energy_above_hull_meV_per_atom": 243, "magnetic_order": "none"}, "notes_on_the_results": {"notes": ["By Löwdin's projections, O's p orbital along the axis of Vzz holds 1.32 electrons, and the two across it 1.83 each on average. These counts move charge from anions to cations, so they compare only between sites with like neighbours, and to about 0.03 electron. In our tests such counts followed large changes of a gradient, but not always those of about 10%.", "The remaining notes are on the crystal's structure and ground state.", "Its volume ends 6% smaller than in the measured structure from which it began. The calculation leaves out thermal and zero-point expansion."]}, "run_times": {"this_property": ["r²SCAN+rVV10 single point with electric field gradients (20 atoms, 240 k-points): 12 s on 16 vCPUs (Intel Xeon).", "r²SCAN+rVV10 single point (20 atoms, 240 k-points): 23 s on 16 vCPUs (Intel Xeon).", "Together these used 9.3 vCPU-minutes."]}}